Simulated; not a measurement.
{"formula": "Bi2ZnZrO6", "space_group": "R3", "property": "point defect", "of": {"defect": "O vacancy", "site": ["O", "9b", 0.0974, 0.7345, 0.2766]}, "method": {"name": "HSE06 supercell at one k-point, with the atoms held where r²SCAN left them after a search in PBEsol, and corrected for its size", "program": "VASP 6.6.1, with our DFT code for the band gap and the permittivities, and pydefect 0.10.1 for the correction", "known_error": "Seven anion vacancies' levels were 0.5 eV from measured ones on average."}, "notes": ["Only the nearest neighbours are listed, so longer bonds may be left out.", "In such a compound of Bi, HSE06's gap may be too wide as well as too narrow, and the levels' depths err with it.", "The remaining notes are on the crystal's structure and ground state.", "With spin–orbit coupling a gap in r²SCAN is usually too narrow, so it needn't be nearer the real one than the gap without."], "caution": "Some of these results are doubtful; see the notes after them.", "values": {"host_band_gap_eV": 4.26, "stable_charges": [2, 0, -2], "further_charges_may_be_stable": true, "transition_levels": [{"charges": "+2/0", "above_valence_band_eV": 2.69, "below_conduction_band_eV": 1.56}, {"charges": "0/-2", "above_valence_band_eV": 3.16, "below_conduction_band_eV": 1.09}]}, "structure": {"cell": {"a": 5.761, "c": 14.417}, "sites": [["Bi", "3a", 0, 0, 0], ["Bi", "3a", 0, 0, 0.4999], ["Zn", "3a", 0, 0, 0.2215], ["Zr", "3a", 0, 0, 0.7154], ["O", "9b", 0.0991, 0.3549, 0.7763], ["O", "9b", 0.0974, 0.7345, 0.2766]], "relaxed_in": "r²SCAN", "starting_structure": "a calculated one from the Alexandria database"}, "ground_state": {"method": "r²SCAN", "program": "our DFT code", "energy_above_hull_meV_per_atom": 74, "magnetic_order": "none"}, "notes_on_the_results": {"notes": ["Charges from +2 to −4 were calculated, in a supercell of 60 atoms whose images lie 10.0 Å apart. There, at one mean-value k-point, away from Γ, VASP relaxed 18 defect structures with PBEsol, and then, with r²SCAN, the best at each charge that the defect held. A relaxation stops, often at its first step in the second functional, once it is predicted to gain under 4 meV more in the first or 8 meV in the second, and that gain is counted. One that runs out of steps may have up to 50 meV left. The size correction (after Kumagai and Oba) uses a static permittivity of 26 to 39 by axis. Of two sites it is on the one that is lowest at a charge of +2, by 0.38 eV in PBEsol. Its other charges were started only there, and on another site its levels may differ.", "VASP then ran HSE06 on seven of the defect's structures and on the perfect cell, with the atoms held. Those are the states that were stable in r²SCAN or might become so, and the hybrid hasn't tested any other charge. The valence-band top is the perfect cell's highest level, moved by r²SCAN's step from its k-point to the true top, and the gap of 4.3 eV is HSE06's by our DFT code. These values leave out spin–orbit coupling, which narrows the ground state's gap by 0.44 eV.", "The study in r²SCAN has these doubts. A charge more negative than −2 would be unusual for this defect, and isn't counted. Whether a charge more negative than 0 is stable isn't known, since that turns on an energy that this method can't give. The hybrid ran only on its structures, so a level beside a charge of −4 isn't settled here either.", "As the Fermi level rises through the gap, the defect's charge seems to go from +2 to 0, then −2, then −4. (+2/0) lies 2.69 eV above the valence-band top and 1.56 eV below the conduction-band bottom. It takes more than one electron at once (negative U), and there the charge +1 lies 0.28 eV higher. (0/−2) lies 3.16 eV above the valence-band top and 1.09 eV below the conduction-band bottom. It takes more than one electron at once (negative U), and there the charge −1 lies 0.39 eV higher. (−2/−4) isn't settled, and came out 3.18 eV above the valence-band top and 1.08 eV below the conduction-band bottom. It takes more than one electron at once (negative U), and there the charge −3 lies 0.20 eV higher.", "Counting from the valence-band top, the study from r²SCAN's energies, in the same gap, has (+2/0) at 2.72 eV; (0/−4) at 3.18 eV. Not all of that study's levels are settled.", "At a charge of +2, its nearest Zn (at first 2.04 Å away) moves about 0.3 Å outwards, its nearest Zr (at first 2.20 Å away) moves about 0.2 Å outwards, and its nearest Bi (at first 2.25 Å away) moves about 0.25 Å outwards. At a charge of 0, its nearest Zn (at first 2.04 Å away) moves about 0.25 Å outwards, its nearest Zr (at first 2.20 Å away) moves about 0.15 Å outwards, and its nearest Bi (at first 2.25 Å away) moves about 0.35 Å inwards. At a charge of −2, one Bi atom nearby moves 1.2 Å towards the site, and then has 1 O at 2.30 Å and 1 Zn at 2.77 Å. At a charge of −4, one Bi atom nearby moves 1.4 Å towards the site, and then has 1 Zn at 2.64 Å, 1 Bi at 2.87 Å and 3 Zr at 3.04 to 3.58 Å.", "At a charge of −4 the defect has more electrons than its kind usually holds. The extra electrons may be trapped on the host's atoms beside it, and no run shows whether they would be lower if trapped far away.", "The remaining notes are on the crystal's structure and ground state.", "Without spin–orbit coupling, a wide gap in r²SCAN of an oxide of Bi is typically within about 10% of the measured edge of absorption."]}, "run_times": {"this_property": ["Our DFT code, r²SCAN single point (10 atoms, 4×4×4 k-mesh): 6 s on 4 vCPUs (AMD EPYC).", "Our DFT code, HSE06 single point with band energies (10 atoms, 50 k-points, bands at 2 k-points): 28 s on 16 vCPUs (Intel Xeon).", "Our DFT code, r²SCAN single point with band energies (10 atoms, 5×5×5 k-mesh, bands at 4 k-points): 9 s on 4 vCPUs (AMD EPYC).", "Our DFT code, r²SCAN DFPT Γ-point phonons, permittivity and Born charges with their ground state (10 atoms, 4×4×4 k-mesh, further k-points of its own for the field's response): 21 s on 16 vCPUs (AMD EPYC).", "pydefect, finite-size charge corrections, 27 runs: 2 to 3 s each on 4 vCPUs, summing to 61 s.", "Its runs, timed or not, include those on the perfect crystal, and the semilocal search for the defect's structures."]}}